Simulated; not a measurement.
{"formula": "BaPtSi", "space_group": "P2_1/c", "property": "orbital make-up of the electronic states", "method": {"name": "r²SCAN, with Löwdin's projections of the states", "program": "our DFT code", "known_error": "In our tests on 61 crystals, our DFT code and VASP agreed within 0.05 eV on a centre and 1 point on a share nine times in ten, but another choice of orbitals often changes a share by 10 to 60% of itself, and typically moves a centre by 0.1 eV, or by 0.3 for an early metal's d and 0.7 for a metal's p."}, "notes": ["Our DFT code projects the states on free atoms' orbitals, made orthogonal by Löwdin's method, and our own script averages over energy, so counts and shares are approximate.", "A shell's centre is the mean energy of the middle 80% of its filled states, over all its element's atoms, and its marks are the means around their 10% and 90% points. Its count includes its share of the bonds, so a formally empty shell has one too.", "Energies are from the Fermi level, and states are counted down to −12 eV, or −17 for Ba 5p and Si 3p. A shell may have gaps between its marks, so its centre is a mean and needn't be a level. Weight in a distant band can pull a mark far out, and the centre too.", "Densities of states are of both spins, and are converged to about 5%, except beside narrow peaks and in dips. Those at the Fermi level are averaged over about 0.1 eV, so beside a steep edge they take in its tail.", "The rest of the states lies in shells that aren't named, such as most elements' outer s, or in no orbital, as between the atoms. Most metals' empty p shells aren't projected on, so their neighbours' counts and shares take in part of that weight.", "The empty d shell of Ba is projected on for the shares, and not for the counts.", "The d shell of Ba is wide enough to take in part of the neighbours' states, so its weight at the Fermi level can be too high.", "These states are calculated without spin–orbit coupling, which would split Ba 5p and Pt 5d."], "structure": {"cell": {"a": 6.658, "b": 6.749, "c": 7.865, "beta": 118.77}, "sites": [["Ba", "4e", 0.1851, 0.1315, 0.3815], ["Pt", "4e", 0.3947, 0.608, 0.321], ["Si", "4e", 0.3178, 0.6455, 0.5884]], "relaxed_in": "r²SCAN", "starting_structure": "a calculated one from the Alexandria database"}, "values": {"filled_shells": {"Ba 5p": {"electrons_per_atom": 6.0, "centre_eV": -13.83, "lower_mark_eV": -14.1, "upper_mark_eV": -13.3}, "Pt 5d": {"electrons_per_atom": 9.1, "centre_eV": -3.8, "lower_mark_eV": -5.7, "upper_mark_eV": -2.5}, "Si 3p": {"electrons_per_atom": 3.3, "centre_eV": -2.79, "lower_mark_eV": -5.9, "upper_mark_eV": -0.5}}, "states_at_the_fermi_level_per_eV_per_atom": 0.37, "mean_states_per_eV_per_atom_in_ranges_from_the_fermi_level": {"−1.5 to 0 eV": 0.47, "−0.3 to 0 eV": 0.4, "0 to 0.3 eV": 0.33, "0 to 1.5 eV": 0.47}, "shares_at_the_fermi_level_percent": {"Si 3p": 37, "Ba 5d": 32, "Pt 5d": 18, "the rest": 14}, "states_at_the_fermi_level_per_eV_per_atom_of_its_element": {"Ba 5d": 0.35, "Pt 5d": 0.2, "Si 3p": 0.41}}, "ground_state": {"method": "r²SCAN", "program": "our DFT code", "energy_above_hull_meV_per_atom": 80, "magnetic_order": "none"}, "notes_on_the_results": {"notes": ["Within 1.5 eV of the Fermi level the density of states, per eV and atom and averaged over about 0.1 eV, is highest (0.75) at +1.15 eV. It stays above half of that from +0.48 to +1.43 eV. Within 1.5 eV of the Fermi level it is lowest (0.29) at the upper end of that range.", "The remaining notes are on the crystal's structure and ground state.", "The crystal lies 80 meV per atom above another structure of this formula, one from the Materials Project in space group P2_13."]}, "run_times": {"this_property": ["Our DFT code, r²SCAN single point with density of states, 2 runs (12 atoms, 180 k-points, 1,100-point k-mesh for the density of states): 74 to 89 s each on 16 vCPUs (Intel Xeon).", "Of these, the runs added for the analysis of the shells (methods run: r²SCAN) used 24 vCPU-minutes.", "Of these, the runs added for the analysis of the Fermi level (methods run: r²SCAN) used 20 vCPU-minutes.", "A calculation may also rest on runs that weren't added for it."]}}